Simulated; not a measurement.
{"material": "amorphous Si₉₅Ca₅ oxynitride with 80% N", "family": "silicate glasses and oxynitrides", "design": {"base": "Si", "second": "Ca", "second_percent": 5, "third": null, "third_percent": 0, "fourth": null, "fourth_percent": 0, "nitrogen": 80}, "nominal_atomic_percent": {"Ca": 2.09, "N": 46.57, "O": 11.64, "Si": 39.7}, "method": "One cell of this glass, which learned potentials quenched from the melt and DFT then relaxed. One cell's values scatter about the glass's. Springs kept the hot anions from pairing. So fast a quench leaves more disorder than a real glass has, and the composition may really crystallise or unmix. VASP then calculated the cells in r²SCAN+rVV10 at one k-point, without spin. A cell counts as relaxed if no force is over 0.15 eV/Å. A learned potential proposes how the ions follow a strain or a field, and directions in which it slides are pinned. That can leave one cell's modulus a fifth too high. The moduli are Voigt's averages, an upper bound. Neighbours are counted within 1.32 times the cation's usual distance to its three nearest anions, and their means are over the cations. The mean bond length averages each kind of bond's median. The formation energy is from the elements' crystals and molecules, whose runs had their own cutoff and k-meshes, with no correction. The electrons' responses are plain r²SCAN's. The spectrum is of independent electrons on a finer mesh, with the empty bands raised by HSE06's shift. Tauc's line is fitted where α is 30,000 to 200,000 per cm, and no gap is given where it ends well below the cells' lowest transitions. The index is at 633 nm, from ε∞ in a finite field, with that spectrum's dispersion.", "check_against_measurements": {"summary": "Against measurements on dense films and bulk glasses of oxides and oxynitrides, this method's mean error, and its root-mean-square error in a change, were: density 1% low and 5% (45 cases); Young's modulus 18% low and 21% (29 cases); index 1% high and 3% (34 cases); dielectric constant κ 3% low and 37% (76 cases); Tauc gap 13% low and 23% (31 cases, and 1 with no value). Over amorphous materials of all sorts, they were 1% high and 2% for 50 bond lengths, and 1% high and 13% for 53 coordination numbers. No formation energy or thermal conductivity was compared.", "properties": {"density": {"bar": "met", "least_change_taken_as_resolved": "12%"}, "Young's modulus": {"bar": "missed, with an error in a change of 21% (23% among films), against a bar of 11% and 64% for predicting no change", "least_change_taken_as_resolved": "26%"}, "refractive index": {"bar": "missed, with an error in a change of 4.1% among films, against a bar of 3.5% and 19% for predicting no change", "least_change_taken_as_resolved": "7%"}, "dielectric constant κ": {"bar": "missed, with an error in a change of 37% (45% among films), against a bar of 15% and 90% for predicting no change", "least_change_taken_as_resolved": "57%"}, "Tauc gap": {"bar": "missed, with an error in a change of 23%, against a bar of 9% and 39% for predicting no change", "least_change_taken_as_resolved": "26%"}, "mean bond length": {"bar": "missed, with an error in a change of 2.7% among films, against a bar of 2% and 22% for predicting no change", "least_change_taken_as_resolved": "4%"}, "mean coordination number": {"bar": "missed, with an error in a change of 13% (15% among films), against a bar of 10% and 69% for predicting no change", "least_change_taken_as_resolved": "17%"}}}, "atoms_in_the_cell": {"Ca": 3, "N": 46, "O": 12, "Si": 39}, "density_g_per_cm3": 2.917, "youngs_modulus_gpa": 180.608, "mean_coordination": 4.143, "mean_bond_length_angstrom": 1.802, "formation_energy_ev_per_atom": -1.437, "bulk_modulus_gpa": 111.271, "shear_modulus_gpa": 73.449, "failures": [], "structure_from_the_learned_potential": {"cubic_cell_side_angstrom": 10.534, "positions_angstrom": {"Ca": [[3.795, 0.843, 7.717], [2.586, 8.222, 7.177], [2.313, 4.786, 6.144]], "N": [[3.684, 6.198, 8.135], [2.123, 7.198, 2.546], [9.109, 0.06, 2.693], [8.753, 9.234, 5.134], [3.952, 3.133, 5.911], [10.443, 10.095, 9.905], [3.406, 9.587, 3.591], [5.928, 6.698, 6.377], [4.772, 2.753, 3.174], [9.134, 1.532, 4.938], [2.186, 1.193, 9.549], [5.86, 0.782, 8.898], [6.72, 6.46, 8.665], [10.511, 3.079, 8.936], [5.299, 1.974, 0.882], [8.554, 0.238, 8.576], [0.408, 3.321, 6.051], [7.112, 8.938, 7.361], [1.05, 0.662, 1.575], [7.502, 0.038, 0.582], [6.268, 0.301, 3.019], [0.207, 2.55, 2.935], [4.21, 7.308, 0.461], [5.915, 4.257, 7.431], [9.214, 4.204, 3.902], [3.379, 7.291, 5.184], [10.049, 4.455, 0.895], [9.302, 1.881, 0.485], [7.04, 5.514, 3.056], [9.814, 6.802, 2.026], [8.4, 2.79, 7.233], [4.152, 4.964, 1.788], [2.588, 3.943, 8.887], [5.203, 9.503, 0.564], [4.899, 7.258, 3.075], [7.065, 6.66, 0.714], [6.849, 3.255, 5.037], [6.966, 0.618, 6.308], [7.25, 8.369, 2.393], [5.811, 8.953, 4.934], [7.978, 4.213, 9.613], [2.431, 1.548, 4.013], [1.707, 6.095, 0.072], [8.912, 6.823, 6.846], [9.474, 6.568, 9.668], [10.526, 8.632, 7.405]], "O": [[0.637, 10.144, 4.368], [0.13, 0.919, 7.305], [2.37, 9.283, 0.276], [0.175, 7.33, 4.697], [4.993, 5.087, 4.594], [0.956, 5.102, 3.239], [2.526, 10.24, 6.176], [7.407, 2.808, 2.496], [2.589, 2.858, 1.512], [1.056, 6.226, 7.968], [3.826, 9.182, 8.691], [4.689, 0.827, 5.031]], "Si": [[5.263, 5.575, 3.025], [3.925, 2.182, 4.547], [1.442, 0.039, 0.014], [10.009, 1.261, 1.891], [10.502, 6.103, 0.466], [7.746, 5.988, 9.887], [8.894, 0.382, 10.208], [3.033, 6.348, 1.221], [9.741, 8.035, 5.868], [2.245, 10.461, 4.632], [7.004, 0.033, 7.965], [5.43, 3.931, 5.753], [7.961, 6.836, 2.166], [1.639, 2.705, 9.287], [3.289, 7.868, 3.578], [7.564, 9.999, 2.192], [7.573, 3.996, 3.638], [9.42, 3.379, 10.238], [7.34, 3.717, 8.128], [5.75, 7.92, 1.249], [10.124, 10.172, 8.182], [10.164, 2.519, 7.338], [10.29, 4.211, 2.569], [0.593, 6.737, 3.199], [3.846, 8.841, 10.253], [5.288, 5.898, 7.828], [4.18, 3.212, 1.613], [5.019, 10.135, 4.014], [6.053, 1.893, 2.438], [7.263, 7.28, 7.294], [10.123, 2.911, 4.666], [5.08, 7.401, 5.104], [2.35, 5.578, 8.992], [7.743, 2.004, 5.821], [10.123, 7.01, 8.128], [1.79, 1.857, 2.499], [9.586, 10.504, 4.335], [5.884, 0.492, 0.02], [7.149, 9.549, 5.77]]}}, "structure_relaxed_by_dft": {"cubic_cell_side_angstrom": 10.531, "positions_angstrom": {"Ca": [[3.797, 0.857, 7.714], [2.575, 8.216, 7.177], [2.297, 4.821, 6.1]], "N": [[3.666, 6.188, 8.103], [2.126, 7.2, 2.53], [9.113, 0.06, 2.691], [8.751, 9.234, 5.137], [3.941, 3.155, 5.91], [10.435, 10.088, 9.909], [3.409, 9.6, 3.586], [5.914, 6.696, 6.382], [4.762, 2.752, 3.172], [9.135, 1.53, 4.933], [2.191, 1.176, 9.554], [5.853, 0.782, 8.9], [6.713, 6.45, 8.665], [10.523, 3.084, 8.936], [5.301, 1.989, 0.878], [8.545, 0.223, 8.573], [0.426, 3.312, 6.051], [7.101, 8.93, 7.356], [1.063, 0.655, 1.579], [7.49, 0.045, 0.582], [6.27, 0.312, 3.023], [0.222, 2.553, 2.935], [4.209, 7.304, 0.45], [5.906, 4.242, 7.436], [9.224, 4.2, 3.907], [3.367, 7.294, 5.161], [10.059, 4.453, 0.897], [9.31, 1.873, 0.485], [7.042, 5.525, 3.075], [9.812, 6.795, 2.032], [8.404, 2.788, 7.233], [4.158, 4.962, 1.779], [2.61, 3.928, 8.93], [5.19, 9.506, 0.568], [4.899, 7.265, 3.047], [7.055, 6.642, 0.724], [6.851, 3.265, 5.043], [6.959, 0.62, 6.308], [7.25, 8.375, 2.38], [5.806, 8.951, 4.928], [7.98, 4.203, 9.618], [2.428, 1.556, 4.019], [1.707, 6.092, 0.065], [8.903, 6.811, 6.836], [9.461, 6.563, 9.664], [10.516, 8.624, 7.412]], "O": [[0.642, 10.14, 4.377], [0.122, 0.916, 7.304], [2.36, 9.254, 0.26], [0.182, 7.326, 4.703], [4.983, 5.1, 4.588], [0.967, 5.108, 3.252], [2.537, 10.234, 6.178], [7.406, 2.823, 2.5], [2.587, 2.86, 1.51], [1.051, 6.212, 7.963], [3.821, 9.186, 8.679], [4.689, 0.841, 5.034]], "Si": [[5.265, 5.578, 3.017], [3.918, 2.194, 4.553], [1.44, 0.025, 0.02], [10.018, 1.26, 1.892], [10.499, 6.103, 0.465], [7.738, 5.975, 9.892], [8.885, 0.377, 10.203], [3.036, 6.34, 1.208], [9.735, 8.034, 5.869], [2.248, 10.465, 4.632], [6.994, 0.032, 7.962], [5.428, 3.937, 5.752], [7.956, 6.836, 2.172], [1.648, 2.693, 9.305], [3.291, 7.879, 3.555], [7.563, 10.006, 2.19], [7.582, 4.005, 3.651], [9.429, 3.372, 10.236], [7.345, 3.719, 8.125], [5.738, 7.916, 1.263], [10.122, 10.165, 8.187], [10.167, 2.521, 7.339], [10.296, 4.216, 2.572], [0.601, 6.747, 3.196], [3.848, 8.837, 10.245], [5.281, 5.883, 7.829], [4.18, 3.213, 1.609], [5.021, 10.147, 4.015], [6.055, 1.903, 2.439], [7.258, 7.273, 7.294], [10.13, 2.904, 4.666], [5.067, 7.405, 5.116], [2.351, 5.564, 8.989], [7.744, 2.005, 5.821], [10.111, 6.994, 8.124], [1.798, 1.851, 2.498], [9.588, 10.499, 4.333], [5.874, 0.498, 0.023], [7.142, 9.548, 5.767]]}}, "run_times": ["melt and quench on the learned potential PET-MAD-S 1.6 (with VASP's single points, to correct its pressure), 6 runs (98 to 103 atoms): 4,231 to 4,510 s each on 4 vCPUs (Intel Xeon).", "r²SCAN+rVV10 relaxation in VASP, 6 runs (98 to 103 atoms): 294 to 1,498 s each on 16 vCPUs (AMD EPYC, Intel Xeon).", "r²SCAN response to a field in VASP, 4 runs (103 atoms): 595 to 1,017 s each on 16 vCPUs (AMD EPYC, Intel Xeon).", "r²SCAN+rVV10 force constants in VASP, 4 runs (103 atoms): 463 to 1,520 s each on 16 vCPUs (AMD EPYC, Intel Xeon).", "r²SCAN+rVV10 elastic constants in VASP, 6 runs (98 to 103 atoms): 619 to 1,022 s each on 16 vCPUs (AMD EPYC, Intel Xeon).", "HSE06 levels in VASP, 4 runs (103 atoms): 107 to 148 s each on 16 vCPUs (AMD EPYC, Intel Xeon).", "r²SCAN optical spectrum in VASP, 4 runs (103 atoms): 434 to 708 s each on 16 vCPUs (AMD EPYC, Intel Xeon)."]}